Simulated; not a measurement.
{"formula": "Ta4NiGe", "space_group": "P4/mcc", "property": "relaxed structure and formation energy", "method": {"name": "r²SCAN", "program": "our DFT code", "known_error": "On alloys and other crystals with few anions or none in our tests, it missed measured formation enthalpies by 0.05 eV per atom and volumes by 1.5% on average. Its competing phases and elements may have used any of our builds. Put on one zero, their energies agreed within 0.13 meV per atom in nine of ten, but about one magnetic run in fifty ended in another state."}, "notes": ["A learned potential took the relaxation's first steps, and DFT finished it. No distortion of lower symmetry was looked for, except any that an order of spins or orbitals brings, so the crystal may be unstable against one.", "The values with spin–orbit coupling rest on a further run, with no atom moved. All the others leave it out. In our tests on six compounds, our DFT code and VASP differed by 0.01 eV per atom on average in the coupling's effect on the formation energy.", "The hull is built from a list of measured and predicted phases of these elements, in the same method. Most of those were relaxed by a learned potential and then loosely by DFT, which in a few left the potential's cell as it was.", "In our tests the cohesive energies of 22 transition metals missed by 0.4 eV per atom on average, and a compound carries its elements' errors in proportion.", "The states at the Fermi level are averaged over about 0.1 eV.", "The formation energy is relative to bcc Ta, ferromagnetic fcc Ni and diamond Ge."], "values": {"formation_energy_eV_per_atom": -0.324, "energy_above_hull_meV_per_atom": 45, "cohesive_energy_eV_per_atom": 7.05, "band_gap_eV": 0.0, "states_at_fermi_level_per_eV_per_atom": 0.65, "unenhanced_sommerfeld_coefficient_mJ_per_K2_per_mol_of_atoms": 1.54, "density_g_per_cm3": 14.67, "volume_Å3_per_atom": 16.14, "magnetic_order": "none", "formation_energy_with_spin_orbit_eV_per_atom": -0.334, "band_gap_with_spin_orbit_eV": 0.0, "states_at_fermi_level_with_spin_orbit_per_eV_per_atom": 0.6, "dimensions_of_bonding": 3, "is_polar": false, "nearest_neighbours_Å": {"Ge–Ge": 2.48, "Ni–Ni": 2.48, "Ta–Ni": 2.59}, "neighbours": {"Ta": "2 Ni at 2.59 Å, 2 Ge at 2.74 Å and 11 Ta at 2.80 to 3.45 Å", "Ni": "2 Ni at 2.48 Å and 8 Ta at 2.59 Å", "Ge": "2 Ge at 2.48 Å (180° apart) and 8 Ta at 2.74 Å"}, "lowest_mixture_of_other_formulas": [{"formula": "Ta8NiGe3", "space_group": "P4/nnc", "share_of_atoms": 0.667, "formation_energy_eV_per_atom": -0.39, "structure_is_from": "our own calculations"}, {"formula": "Ta2Ni", "space_group": "I4/mcm", "share_of_atoms": 0.333, "formation_energy_eV_per_atom": -0.253, "structure_is_from": "the Materials Project"}], "energy_above_that_mixture_meV_per_atom": 21}, "structure": {"cell": {"a": 6.254, "c": 4.952}, "sites": [["Ta", "8m", 0.148, 0.332, 0], ["Ni", "2a", 0, 0, 0.25], ["Ge", "2c", 0.5, 0.5, 0.25]], "relaxed_in": "r²SCAN", "before_relaxation": {"source": "a calculated one, made by putting other elements into a structure from the Materials Project or the Crystallography Open Database and relaxing it with the learned potential PET-OMat", "space_group": "P4/mcc", "cell": {"a": 6.245, "c": 5.046}, "sites": [["Ta", "8m", 0.149, 0.3336, 0], ["Ni", "2a", 0, 0, 0.25], ["Ge", "2c", 0.5, 0.5, 0.25]]}}, "notes_on_the_results": {"notes": ["The crystal lies 45 meV per atom above another structure of this formula, one built by analogy with a form of Ta₄CoNi, in space group I422. That structure has a formation energy of −0.369 eV per atom and 16.1 Å³ per atom, and is listed with 6 atoms in its primitive cell. On its own mesh of k-points, that structure's gap is zero in r²SCAN.", "The relaxed crystal is itself among the listed phases, one from Alexandria.", "No lower state came from starting with parallel or opposed spins."]}, "run_times": {"relaxation_and_ground_state": ["Our DFT code, r²SCAN single point, 13 runs: from 7 s (12 atoms, 160 k-points, light settings) to 52 s (24 atoms, 80 k-points, spin-polarised, light settings) on 4 vCPUs, summing to 5.2 min.", "Our DFT code, r²SCAN relaxation (12 atoms, 180 k-points, 6 steps): 26 s on 4 vCPUs (AMD EPYC 9R45).", "Our DFT code, r²SCAN single point with band energies (12 atoms, 250 k-points, bands at 138 k-points): 19 s on 4 vCPUs (Intel Xeon 6975P-C).", "Our DFT code, r²SCAN single point with density of states (12 atoms, 108 k-points, 864-point k-mesh for the density of states): 11 s on 4 vCPUs (AMD EPYC 9R45).", "Our DFT code, r²SCAN+SOC single point with density of states (12 atoms, 108 k-points, 864-point k-mesh for the density of states): 68 s on 4 vCPUs (Intel Xeon 6975P-C).", "Together these used 29 vCPU-minutes."]}}